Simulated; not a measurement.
{"step": "Hf(NH3)Cl4* → Hf(NH3)Cl3* + Cl*", "face": "HfN(100)", "about": "Part of a network of reactions for the thermal atomic layer deposition of HfN on itself. The slab was cut from the crystal at rev-vdW-DF2's lattice (a = 4.529 Å), and is 6.9 Å thick, with its lowest 50% of atoms held and Hf and N outermost. In rev-vdW-DF2 it had the lowest surface energy of 6 endings with the film's own formula, of 6 low-index faces that aren't polar, each in its smallest cell. In rev-vdW-DF2's tests of this slab with Cl, CO and an adatom, a finer k-mesh than the energies' moved an energy of adsorption by up to 0.02 eV (1.1%), a wider cell (where the site was the same) by 0.01 eV (0.6%), and more held layers by 0.07 eV (3.0%), where the percentages are of those energies' mean size. Its low work function can bring the program's warning of density in the vacuum, but 7.5 Å more vacuum moved the energies of NH₃, NH₂ and Br by at most 0.001 eV (0.1% of their binding). Vibrations are taken on a rigid slab, so by the reduced mass the stretch of a bond to one of its N, other than H's, can be a quarter or more too low.", "method": "Plane-wave PAW DFT in our DFT code. rev-vdW-DF2 made the structures and vibrations, from starts that learned potentials proposed, and r²SCAN+rVV10, optB88-vdW and RPBE are single points on those structures. optB88-vdW is close kin to rev-vdW-DF2, so their agreement shows little, and RPBE has no dispersion, so it binds large fragments too weakly. A star marks what is adsorbed. Each fragment is alone in its cell on a clean face, where a film that grows is crowded and rough. Energies are electronic, with no zero-point energy unless they say so. The slab is Hf40N40, with its lowest 40 atoms held, in a cell of 1.03 nm² by 25 Å, with a dipole correction. Its k-mesh is 2×2 shifted for structures and 3×3 for energies, which are extrapolated from a Gaussian smearing of 0.2 eV. Each energy had a search for lower electronic states. rev-vdW-DF2's also tested for a magnet, and the other methods have spin only where it found one. Wavenumbers are with the slab held still, so by the reduced mass the stretch of a bond to one of its atoms is too low, by up to about half where that atom is much the lighter. Reactants and products are each at their lowest found, and apart, from runs that aren't among those timed here. Atoms count as bonded within 1.22 times the sum of their covalent radii plus 0.1 Å, and hollows of different stacking aren't told apart.", "search": "The learned potential PET-MAD began 18 scans and 40 guesses with the bonds half made, and refined the lowest, which it also tried at 24 other places. Another learned potential climbed from 32 copies of the lowest tops. DFT tried 1 of the lowest paths, and a lower one may exist. Moves between sites and conformers are taken to be faster than the step. One calculator jumped between all these structures, which is the likely cause of any warning on its trajectory's energy.", "known_errors": ["Against 15 barriers of small molecules on Ru, Rh, Ir and NiAl, derived from measurements (three are those of functionals that match molecular beams, one of them RPBE), the mean absolute error was 0.41 eV (46% of the mean size) in rev-vdW-DF2, 0.50 (55%) in r²SCAN+rVV10, 0.35 (39%) in optB88-vdW and 0.16 (18%) in RPBE. On average rev-vdW-DF2 put the 7 from the gas 0.56 eV (77%) too low, the 5 splittings on the surface 0.29 eV (31%) too low and the 3 recombinations 0.28 eV (22%) too high. In rev-vdW-DF2, 29 differences between them of over 0.2 eV (0.87 on average) were 58% off, and 86% had the right sign. So rev-vdW-DF2 missed our pass mark (0.2 eV and 25%, with differences under 50% off and 85% right in sign). RPBE met it. Trends between faces are barely tested. No measured case had a halogen, a precursor or a large ligand, or was on Mo or a silicide.", "In all 26 whole reactions that were checked against tabulated enthalpies (of metal halides, carbonyls and RuO₄), all four methods put the way from the gaseous precursor to the film too far uphill, by a mean 1.6 to 1.9 eV a molecule (47% to 57% of the mean size). Their spread doesn't show this error, and how it's shared among the steps is unknown.", "A random 162 steps were searched again on PET-MAD alone, about three times as hard and from another seed. In rev-vdW-DF2 its top was over 0.1 eV lower (about 14% of a typical barrier) in 24, and that much higher in 11. Only 10 of the lower ones were converged saddles that lead to the products, and those were at most 0.5 eV lower.", "As a test of the program alone, VASP made r²SCAN+rVV10 single points on the same structures for 1099 steps of smaller fragments without spin. Its barriers differed from our DFT code's by a mean 0.004 eV (0.6% of their mean size), and by at most 0.03."], "outcome": "The top is a saddle that was converged on DFT's forces, with a negative curvature along its mode. DFT relaxations from its two sides gave the structures before and after it. Those could stop at 0.05 eV/Å, so either may be a shelf and no true minimum.", "top_above_the_reactants_eV": {"rev-vdW-DF2": 0.93, "r²SCAN+rVV10": 0.95, "optB88-vdW": 0.9, "RPBE": 0.92, "range": "0.05 eV, 5% of their mean size (0.05 eV without RPBE)"}, "reaction_energy_eV": {"rev-vdW-DF2": 0.76, "r²SCAN+rVV10": 0.69, "optB88-vdW": 0.7, "RPBE": 0.49, "range": "0.27 eV, 41% of their mean size (0.07 eV without RPBE)", "signs": "agree"}, "rates": {"about": "By transition-state theory, at kT/h over the highest in free energy of the top and the two sides, with no tunnelling, diffusion or count of equivalent paths. Where two fragments meet, a constant is per site, and is to be multiplied by both coverages. The adsorbate's atoms vibrate harmonically on a rigid slab, with imaginary modes and those under 50 cm⁻¹ raised to that, which understates the entropy of what is loosely bound.", "°C": [200, 300, 400], "forward": {"rev-vdW-DF2_zero_point_change_to_the_top_eV": -0.02, "rev-vdW-DF2_prefactor_over_the_top_at_300_°C_per_s": "2.5e+12", "log10_rate_constant_per_s": {"rev-vdW-DF2": [2.6, 4.4, 5.6], "r²SCAN+rVV10": [2.4, 4.2, 5.4], "optB88-vdW": [3.0, 4.6, 5.8], "RPBE": [2.8, 4.5, 5.7], "range": [0.6, 0.4, 0.4], "range_without_RPBE": [0.6, 0.4, 0.4]}}, "backward": {"rev-vdW-DF2_zero_point_change_to_the_top_eV": 0.02, "rev-vdW-DF2_prefactor_over_the_top_at_300_°C_per_s": "4.1e+11", "log10_rate_constant_per_s": {"rev-vdW-DF2": [9.5, 9.9, 10.1], "r²SCAN+rVV10": [8.5, 9.1, 9.4], "optB88-vdW": [9.3, 9.7, 9.9], "RPBE": [6.8, 7.7, 8.2], "range": [2.7, 2.2, 1.9], "range_without_RPBE": [1.0, 0.8, 0.7]}}}, "in_rev-vdW-DF2": {"apart": {"Hf(NH3)Cl4*": "Hf to 4 Hf and 1 N; Cl to 1 Hf (×4)", "Hf(NH3)Cl3*": "Hf to 4 Hf and 1 N; Cl to 1 Hf (×3)", "Cl*": "Cl to 1 Hf"}, "along_the_path": {"before": {"eV_against_the_top_on_the_structures_mesh": -0.9, "parting_Hf1–Cl4_Å": 2.53, "bonded": "Hf to 4 Hf and 1 N; Cl to 1 Hf (×4)"}, "top": {"eV_against_the_top_on_the_structures_mesh": 0.0, "parting_Hf1–Cl4_Å": 3.49, "bonded": "Hf to 4 Hf and 1 N; Cl to 1 Hf (×3); Cl to 2 Hf"}, "after": {"eV_against_the_top_on_the_structures_mesh": -0.38, "parting_Hf1–Cl4_Å": 4.8, "bonded": "Hf to 4 Hf and 1 N; Cl to 1 Hf (×4)"}}, "at_the_top": {"bonds_to_the_slab_Å": {"Hf1–N(s)": [2.2], "Hf1–Hf(s)": [3.1, 3.14, 3.22, 3.28], "Cl2–Hf(s)": [2.61], "Cl3–Hf(s)": [2.6], "Cl4–Hf(s)": [2.78, 2.87], "Cl5–Hf(s)": [2.61]}, "own_bonds_Å": {"Hf1–Cl2": 2.53, "Hf1–Cl3": 2.51, "Hf1–Cl5": 2.51, "Hf1–N6": 2.36, "N6–H7": 1.03, "N6–H8": 1.02, "N6–H9": 1.02}, "bader_charge_e": -1.11, "bader_charges_e": {"Hf1": 1.73, "Cl2": -0.73, "Cl3": -0.71, "Cl4": -0.76, "Cl5": -0.71, "N6": -1.11, "H7": 0.41, "H8": 0.38, "H9": 0.38}, "work_function_eV": {"clean": 2.87, "with_it": 2.67}, "d_band_centre_of_the_bonded_atoms_when_clean_eV": 1.44, "largest_move_of_a_slab_atom_Å": 0.18, "wavenumbers_cm-1": "74i 57 61 76 101 111 112 119 123 140 156 188 193 200 206 249 262 268 330 557 593 1186 1584 1599 3255 3399 3455", "structure_Å": "Hf1 0.00 0.00 2.20; Cl2 2.22 -1.13 2.60; Cl3 1.19 2.18 2.56; Cl4 -2.40 -2.53 2.34; Cl5 -2.19 1.16 2.58; N6 -0.49 -0.90 4.32; H7 -1.24 -1.58 4.15; H8 0.29 -1.39 4.77; H9 -0.85 -0.20 4.99; Hf(s) -0.96 -1.99 0.02; Hf(s) 1.14 2.12 -0.03; Hf(s) -1.94 1.09 -0.02; Hf(s) 2.14 -0.97 -0.01; N(s) 0.12 0.09 0.01; Hf(s) -3.91 -2.96 -0.06"}}, "run_times": ["a search for a fragment's poses with the learned potential PET-MAD (89 atoms): 410 s on 16 vCPUs (AMD EPYC).", "a search for a step's saddles with the learned potential PET-MAD (89 atoms): 445 s on 16 vCPUs (Intel Xeon).", "rev-vdW-DF2 search for a saddle and its ends in our DFT code, with the learned potential PET-MAD choosing the steps (89 atoms): 1,708 s on 16 vCPUs (Intel Xeon).", "rev-vdW-DF2 relaxation of a slab in our DFT code (80 atoms): 41 s on 16 vCPUs (AMD EPYC).", "rev-vdW-DF2 single point on a slab in our DFT code, with a search for lower electronic states, 3 runs (80 to 89 atoms): 50 to 641 s each on 16 vCPUs (AMD EPYC, Intel Xeon).", "r²SCAN+rVV10 single point on a slab in our DFT code, with a search for lower electronic states, 2 runs (80 to 89 atoms): 168 to 185 s each on 16 vCPUs (AMD EPYC).", "optB88-vdW single point on a slab in our DFT code, with a search for lower electronic states, 2 runs (80 to 89 atoms): 66 to 68 s each on 16 vCPUs (AMD EPYC).", "RPBE single point on a slab in our DFT code, with a search for lower electronic states, 2 runs (80 to 89 atoms): 51 to 60 s each on 16 vCPUs (AMD EPYC).", "searches for saddles and their ends with a learned potential, and not DFT (89 atoms): 23 s on one shared H100.", "rev-vdW-DF2 force constants of an adsorbate by finite differences in our DFT code, 2 runs (89 atoms): 365 to 632 s each on 16 vCPUs (AMD EPYC)."]}